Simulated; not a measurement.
{"formula": "NbWNi6", "space_group": "Pmm2", "property": "Bader charges", "method": {"name": "r²SCAN, with Bader's analysis of the density", "program": "our DFT code", "known_error": "In our tests on over 100 crystals, our DFT code's and VASP's mean charges of an element differed by 0.01 e in the median, and by about 0.3 e at most, in perchlorates, where our DFT code's match a calculation with all the electrons."}, "notes": ["A Bader charge is not an oxidation state: in a salt it's usually smaller, and in an alloy it also counts how the atoms share the space.", "Our own script averages the atoms' charges, and gives any maximum of the density on a bond between two like atoms of a non-metal or metalloid to those atoms.", "Electrons between the atoms, as in an electride, count as an atom's unless the density has a maximum there.", "The values leave out spin–orbit coupling."], "structure": {"cell": {"a": 4.216, "b": 5.019, "c": 4.459}, "sites": [["Nb", "1a", 0, 0, 0], ["W", "1d", 0.5, 0.5, 0.3026], ["Ni", "1b", 0, 0.5, 0.9859], ["Ni", "1c", 0.5, 0, 0.3312], ["Ni", "2g", 0, 0.2559, 0.4924], ["Ni", "2h", 0.5, 0.254, 0.809]], "relaxed_in": "r²SCAN", "starting_structure": "a calculated one, made by putting other elements into a structure from the Materials Project or the Crystallography Open Database and relaxing it with the learned potential PET-OMat"}, "values": {"mean_charges_e": {"Nb": 1.3, "W": 0.82, "Ni": -0.35}, "mean_basin_volumes_Å3": {"Nb": 12.2, "W": 13.7, "Ni": 11.4}}, "ground_state": {"method": "r²SCAN", "program": "our DFT code", "energy_above_hull_meV_per_atom": 0, "magnetic_order": "none"}, "run_times": {"this_property": ["Our DFT code, r²SCAN single point with Bader charges (8 atoms, 896 k-points): 77 s on 4 vCPUs (AMD EPYC)."]}}